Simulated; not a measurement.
{"property": "formation energy and charge levels of a defect in a 2D semiconductor or insulator", "host": "monolayer MoS₂ (2H) under 4% biaxial tension", "formula": "MoS2", "defect": "a vacancy on a site of S", "symbol": "v_S", "series": ["Atoms on a site of S, in monolayer MoS₂ under 4% biaxial tension, with what is put in changing", "v_S in monolayer MoS₂, with the biaxial strain changing"], "method": "Plane-wave PAW DFT in our DFT code, on a free-standing monolayer that repeats only in its plane, with no symmetry and no vibrations. r²SCAN+rVV10 made 66 rough relaxations in a cell of 48 sites at one k-point, from different sites, remade bonds, random moves and net spins, and from the lowest neutral shapes among 120 relaxations in the learned potential PET-MAD and in another. r²SCAN+rVV10 relaxed the lowest few at each charge in the main cell of 108 sites at Γ, and HSE06, which has no dispersion here, relaxed the lowest few of those, and each charge's shape at the next. r²SCAN+rVV10 also tried HSE06's lowest. rev-vdW-DF2 relaxed only r²SCAN+rVV10's lowest, or failing that HSE06's. Each of these three functionals has its own lattice, which is strained and held. Forces were brought under 0.025 eV/Å. The charges from −2 to +2 were tried. The screened hybrid is a single point on HSE06's structure. It is r²SCAN with a share of exact exchange that follows the sheet's calculated screening, from 5% at short range to 100% at long range. Spin–orbit coupling is only in the values that name it, which are single points with any moment along the normal. Each listed charge's lowest state in the main cell was tested by our DFT code's search for lower electronic states. A charged cell is corrected to a lone defect by our own form of the dielectric-slab correction (after Komsa and others, Phys. Rev. X 4, 031044), with r²SCAN+rVV10's static polarisabilities and the far atoms' potentials.", "lab_check_and_known_error": "This kind missed its lab check for levels, sites and ionisation energies, and passed it for the type of doping. The levels were measured by tunnelling in Mo and W dichalcogenides on substrates, while these sheets are free, and are themselves uncertain by 0.1 to 0.35 eV. With spin–orbit shifts added, HSE06's one-electron levels missed 21 measured depths by 0.30 eV on average (14% of the gap, against a mark of 10%), mostly by being shallower, and ordered 87% of clearly different pairs rightly. Its charge transition levels missed 12 by 0.29 eV (15%), the screened hybrid's by 0.27 (14%), and both ordered only 55% rightly. HSE06 had the measured type of doping in 24 of 26 cases, and the site, shape or spin in 10 of 14, some of them measured on thicker crystals, and two hosts' ionisation energies missed by 3% on average. Before doubtful measurements were set aside those were 25 of 29, 10 of 15 and, for three hosts, 6%. No formation energy was checked against a measurement. In r²SCAN+rVV10, and mostly in Mo and W dichalcogenides, a cell about twice as large moved formation energies and levels by 0.02 eV on average (under 1% of the mean energy or gap), though a shallow carrier's can move by 0.2. In that functional VASP repeated 49 formation energies to 0.02 eV on average (0.7% of their mean size), and 99 levels to under 0.01 eV (0.3% of the gap). In 59 cases from across this kind, a search with three times the starts found an HSE06 state that was over 0.1 eV lower (4% of a typical gap) at 10 of 195 charges, by up to 0.85 eV, though at none in a Mo or W dichalcogenide.", "definitions": "A defect counts as named while its guests stay near their sites and no other atom leaves its own by most of a bond. Other defects of the same atoms, such as swaps, weren't searched in full. Charge transition levels are thermodynamic, between the lowest shapes and spins found at each charge, and include the weakly screened energy of charging a sheet in vacuum. Of the band gaps, only the screened hybrid's and G₀W₀'s have that energy too, so a level just beyond another method's edge (a negative depth) can be inside a free sheet's gap. The screened hybrid's depths can be a few tenths of an eV too large, as its gap is mostly wider than G₀W₀'s and lacks spin–orbit coupling. A substrate or a dielectric would narrow the gap, and make donors and acceptors shallower. A carrier spreads over the cell if its mean weight on the outer half of the atoms is over 60% of that on all. A charge that is only such a carrier isn't counted, and a method that doesn't hold a charge has no value for its levels. A defect that is positive at mid-gap acts as a donor, and one that is negative as an acceptor, while a neutral one may still be a deep trap. There two charges are given where a level lies within 0.1 eV, and a neutral defect's spread carrier counts as given up. The screening length is 2π times the in-plane polarisability. One-electron levels are Kohn–Sham eigenvalues above that method's valence band, aligned by the far atoms with no charge correction. They're among the ten bands on either side of the last filled one, less those that spread over the cell. Without spin or spin–orbit coupling each holds two electrons. HSE06's solid reservoirs have r²SCAN+rVV10's cells, which are scaled to its own minimum unless they hold layers, chains or molecules. In a limit that is rich in one of the host's elements, the monolayer sets the other's, and no further compound is considered. A method in which the monolayer is unstable against its elements has no such limits. Heights count from the bent sheet, and nearest atoms are in Å from the defect's middle, with z along the normal. Moments are Hirshfeld's. A small v is a vacancy.", "notes": ["v_S(+1) has opposed moments in HSE06, which favours them, so it may be a broken-symmetry stand-in for the true spin state. Its largest moment is 0.8 μB there, and 0.7 in r²SCAN+rVV10.", "v_S(-1) has another spin within 0.05 eV in HSE06, so its spin is undecided.", "v_S(-1) has opposed moments in HSE06, which favours them, so it may be a broken-symmetry stand-in for the true spin state. Its largest moment is 0.9 μB there, and 0.8 in r²SCAN+rVV10.", "In HSE06 the level to the charge +2 lies well inside the valence band, and isn't listed.", "In HSE06 the level to the charge -2 lies well inside the conduction band, and isn't listed."], "host_values": {"lattice_constants_Å": {"HSE06": [3.276], "r²SCAN+rVV10": [3.299], "rev-vdW-DF2": [3.297]}, "bonds_in_HSE06_Å": {"Mo–S": [2.42]}, "band_gap_eV": {"HSE06": 1.29, "screened hybrid": 1.76, "r²SCAN+rVV10": 0.88, "rev-vdW-DF2": 0.9, "r²SCAN+rVV10 with spin–orbit coupling": 0.88}, "valence_band_from_the_vacuum_eV": {"HSE06": -6.16, "screened hybrid": -6.36, "r²SCAN+rVV10": -5.9, "rev-vdW-DF2": -5.94, "r²SCAN+rVV10 with spin–orbit coupling": -5.9}, "static_screening_length_in_r²SCAN+rVV10_Å": 46.4, "formation_energy_eV_per_formula_unit": {"HSE06": -2.77, "r²SCAN+rVV10": -2.63, "rev-vdW-DF2": -2.54}}, "formation_energy_when_neutral_eV": {"from α-S": {"HSE06": 3.43, "r²SCAN+rVV10": 3.45, "rev-vdW-DF2": 3.29}, "Mo-rich": {"HSE06": 2.05, "r²SCAN+rVV10": 2.14, "rev-vdW-DF2": 2.02}, "S-rich": {"HSE06": 3.43, "r²SCAN+rVV10": 3.45, "rev-vdW-DF2": 3.29}}, "charge_with_the_Fermi_level_at_mid_gap": {"HSE06": "0", "screened hybrid": "0", "r²SCAN+rVV10": "0", "rev-vdW-DF2": "0"}, "charges_stable_within_the_gap": {"HSE06": [0, -1], "screened hybrid": [0, -1]}, "charge_transition_levels": [{"transition": "(+1/0)", "caution": "Some of these results are doubtful; see the notes after them.", "from_the_vacuum_eV": {"HSE06": -6.5, "screened hybrid": -6.62, "r²SCAN+rVV10": -6.47, "rev-vdW-DF2": -6.76, "r²SCAN+rVV10 with spin–orbit coupling": -6.47}, "above_the_valence_band_eV": {"HSE06": -0.34, "screened hybrid": -0.26, "r²SCAN+rVV10": -0.57, "rev-vdW-DF2": -0.82, "r²SCAN+rVV10 with spin–orbit coupling": -0.58}, "below_the_conduction_band_eV": {"HSE06": 1.63, "screened hybrid": 2.02, "r²SCAN+rVV10": 1.45, "rev-vdW-DF2": 1.72, "r²SCAN+rVV10 with spin–orbit coupling": 1.45}, "notes_on_the_results": {"caution": ["At the charge +1 the carrier is lower when spread over the cell in HSE06 and r²SCAN+rVV10, where a higher state that holds it is counted."]}}, {"transition": "(0/-1)", "from_the_vacuum_eV": {"HSE06": -5.18, "screened hybrid": -5.04, "r²SCAN+rVV10": -5.03, "rev-vdW-DF2": -4.87, "r²SCAN+rVV10 with spin–orbit coupling": -5.02}, "above_the_valence_band_eV": {"HSE06": 0.97, "screened hybrid": 1.33, "r²SCAN+rVV10": 0.88, "rev-vdW-DF2": 1.07, "r²SCAN+rVV10 with spin–orbit coupling": 0.88}, "below_the_conduction_band_eV": {"HSE06": 0.31, "screened hybrid": 0.43, "r²SCAN+rVV10": 0.0, "rev-vdW-DF2": -0.17, "r²SCAN+rVV10 with spin–orbit coupling": 0.0}}], "agreement_of_the_methods": "HSE06, r²SCAN+rVV10 and rev-vdW-DF2 agree on the sign of the formation energy from the elements, and span 0.16 eV, or 5% of the largest. HSE06, screened hybrid, r²SCAN+rVV10 and rev-vdW-DF2 agree on its charge at mid-gap. From the vacuum, the 4 functionals' (+1/0) levels span 0.29 eV, or 23% of HSE06's gap. From the vacuum, the 4 functionals' (0/-1) levels span 0.31 eV, or 24% of HSE06's gap.", "states": [{"charge": 1, "method": "HSE06", "net_spin_μB": 1, "structure": "A site of S is empty, and around it Mo–Mo is 3.63 (×2) and 3.71 Å, against 3.28 Å in the perfect sheet.", "largest_moments_μB": ["Mo 0.75", "Mo 0.75", "Mo -0.47", "Mo -0.10"], "one_electron_levels_in_the_gap_eV": {"HSE06": ["0.67: up, empty, 59% on Mo, 41% on S", "1.12: up, empty, 72% on Mo, 28% on S", "0.71: down, empty, 64% on Mo, 36% on S", "1.15: down, empty, 76% on Mo, 24% on S"], "r²SCAN+rVV10 with spin–orbit coupling": ["0.30: empty", "0.33: empty", "0.60: empty", "0.71: empty", "0.86: empty"]}, "charge_correction_eV": 0.73, "nearest_atoms": ["S -0.01 -0.01 -0.99", "Mo 1.80 1.04 -0.04", "Mo 0.03 -2.12 -0.10", "Mo -1.83 1.08 -0.10", "S 3.31 0.01 1.50", "S -3.31 0.03 1.48", "S -1.63 -2.88 1.48", "S 1.66 2.86 1.50", "S -1.67 2.87 1.49", "S 1.65 -2.88 1.49"]}, {"charge": 0, "method": "HSE06", "net_spin_μB": 0, "structure": "A site of S is empty, and around it Mo–Mo is 3.23 Å, against 3.28 Å in the perfect sheet.", "one_electron_levels_in_the_gap_eV": {"HSE06": [], "r²SCAN+rVV10 with spin–orbit coupling": ["0.77 (×4): empty"]}, "nearest_atoms": ["Mo 0.00 -1.87 -0.05", "Mo -1.62 0.93 -0.05", "Mo 1.62 0.93 -0.05", "S 0.00 0.00 -1.52", "S -1.61 -2.78 1.48", "S -1.60 2.78 1.48", "S 1.61 -2.78 1.48", "S 3.21 -0.01 1.48", "S 1.60 2.78 1.48", "S -3.21 -0.01 1.48"], "next_states_found": [{"higher_by_eV": {"HSE06": 0.2}, "net_spin_μB": 2, "structure": "A site of S is empty, and around it Mo–Mo is 3.46 (×2) and 3.53 Å, against 3.28 Å in the perfect sheet."}, {"higher_by_eV": {"HSE06": 0.32}, "net_spin_μB": 2, "structure": "A site of S is empty, and around it Mo–Mo is 3.67 Å, against 3.28 Å in the perfect sheet."}]}, {"charge": -1, "method": "HSE06", "net_spin_μB": 1, "structure": "A site of S is empty, and around it Mo–Mo is 3.38 (×2) and 3.44 Å, against 3.28 Å in the perfect sheet.", "largest_moments_μB": ["Mo 0.90", "Mo 0.90", "Mo -0.77", "Mo -0.16"], "one_electron_levels_in_the_gap_eV": {"HSE06": ["0.17: up, filled, 72% on Mo, 28% on S", "0.02: down, filled, 64% on Mo, 36% on S", "0.11: down, filled, 60% on Mo, 40% on S"], "r²SCAN+rVV10 with spin–orbit coupling": ["0.10: filled", "0.38: filled"]}, "charge_correction_eV": 0.69, "nearest_atoms": ["Mo 0.00 -1.94 -0.08", "Mo 1.72 0.96 -0.10", "Mo -1.72 0.96 -0.11", "S 0.00 0.01 -1.48", "S 1.62 -2.80 1.48", "S -1.62 -2.80 1.48", "S -1.63 2.80 1.46", "S 1.63 2.80 1.46", "S 3.25 -0.01 1.48", "S -3.25 -0.01 1.47"], "next_states_found": [{"higher_by_eV": {"HSE06": 0.04}, "net_spin_μB": 3, "structure": "A site of S is empty, and around it Mo–Mo is 3.51 Å, against 3.28 Å in the perfect sheet."}]}], "run_times": ["r²SCAN+rVV10 single point in our DFT code (48 atoms): 20 s on 4 vCPUs (AMD EPYC).", "r²SCAN+rVV10 rough relaxations of the search, up to eight in turn, in our DFT code, 20 runs (47 atoms): 18 to 791 s each on 4 vCPUs (AMD EPYC, Intel Xeon).", "relaxations with a learned potential, and not DFT (47 atoms): 5 s on one shared H100.", "relaxations with the learned potential PET-MAD, and not DFT (47 atoms): 124 s on 16 vCPUs (AMD EPYC).", "r²SCAN+rVV10 single point in our DFT code, 7 runs (107 to 108 atoms): 22 to 92 s each on 16 vCPUs (AMD EPYC, Intel Xeon).", "r²SCAN+rVV10 relaxation in our DFT code, 14 runs (107 atoms): 36 to 134 s each on 16 vCPUs (AMD EPYC, Intel Xeon).", "HSE06 single point in our DFT code (108 atoms): 11 s on one H200.", "HSE06 relaxation in our DFT code, 11 runs (107 atoms): 10 to 28 s each on one H200.", "HSE06 relaxation in our DFT code (107 atoms): 96 s on 16 vCPUs (AMD EPYC).", "HSE06 relaxation in our DFT code (107 atoms): 17 s on one H100.", "HSE06 search for a lower electronic state in our DFT code (107 atoms): 3,015 s on 32 vCPUs (Intel Xeon).", "r²SCAN+rVV10 search for a lower electronic state in our DFT code, 5 runs (107 atoms): 175 to 887 s each on 16 vCPUs (AMD EPYC, Intel Xeon).", "screened hybrid single point in our DFT code (108 atoms): 22 s on one H200.", "screened hybrid single point with a search for a lower electronic state in our DFT code (107 atoms): 705 s on 32 vCPUs (AMD EPYC).", "rev-vdW-DF2 single point in our DFT code (108 atoms): 31 s on 16 vCPUs (AMD EPYC).", "rev-vdW-DF2 relaxation with a search for a lower electronic state in our DFT code, 5 runs (107 atoms): 33 to 125 s each on 16 vCPUs (AMD EPYC, Intel Xeon).", "r²SCAN+rVV10 spin–orbit single point in our DFT code (108 atoms): 16 s on one H200.", "r²SCAN+rVV10 spin–orbit single point with a search for a lower electronic state in our DFT code (107 atoms): 130 s on 32 vCPUs (AMD EPYC).", "HSE06 search for a lower electronic state in our DFT code, 4 runs (107 atoms): 30 to 60 s each on one H200.", "screened hybrid single point with a search for a lower electronic state in our DFT code, 4 runs (107 atoms): 49 to 77 s each on one H200.", "r²SCAN+rVV10 spin–orbit single point with a search for a lower electronic state in our DFT code, 4 runs (107 atoms): 15 to 34 s each on one H200."]}